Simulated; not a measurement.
{"formula": "CsMgI3", "space_group": "P6_3/mmc", "property": "refractive index and optical absorption", "method": {"name": "r²SCAN+rVV10 by independent particles, moved to HSE06's gap, without excitons, local fields, phonons or spin–orbit coupling", "program": "dft", "known_error": "In our tests on 54 crystals with direct gaps over 1.2 eV, it missed the refractive index measured below the gap by 3% on average, while Abbe numbers were about a quarter too high, and absorption near the edge was often only half the measured."}, "notes": ["If p, d or f levels of I form a band edge, spin–orbit coupling mixes them, which can brighten a weak or forbidden transition, though not one that parity forbids, and can shrink the spread between polarisations.", "The onsets rest on HSE06's gap, which is too narrow in such halides, and leave out excitons, which lower a real edge and so take back part of that error. In our tests on five, that gap lay from 1.5 eV under the measured edge of absorption to 0.3 above it.", "Coordinates of k are in the reciprocal axes of the conventional cell.", "The remaining notes are on the crystal's structure and ground state.", "The gap of a halide in r²SCAN+rVV10 is typically 25 to 35% too narrow, by our tests."], "caution": "Some of these results are doubtful; see the notes after them.", "structure": {"cell": {"a": 8.164, "c": 6.942}, "sites": [["Cs", "2c", "1/3", "2/3", 0.25], ["Mg", "2a", 0, 0, 0], ["I", "6h", 0.8347, 0.6694, 0.25]], "relaxed_in": "r²SCAN+rVV10", "starting_structure": "a calculated one from the Materials Project"}, "values": {"refractive_index_at_long_wavelengths": 1.93, "electronic_permittivity": 3.74, "refractive_index_at_589_nm": 1.99, "refractive_index_at_589_nm_by_polarisation": {"across c": 1.99, "along c": 1.98}, "birefringence_at_long_wavelengths": 0.002, "birefringence_at_589_nm": 0.004, "abbe_number": 25, "onset_of_direct_absorption_at_1_per_μm_eV": 4.74, "onset_above_band_gap_eV": 0.69, "onset_of_direct_absorption_at_10_per_μm_eV": 5.57, "direct_absorption_at_589_nm_per_μm": 0, "efficiency_of_an_ideal_solar_cell_0.5_μm_thick_by_direct_absorption_percent": 0.0}, "ground_state": {"method": "r²SCAN+rVV10", "program": "dft", "energy_above_hull_meV_per_atom": 0, "magnetic_order": "none"}, "notes_on_the_results": {"notes": ["Every transition is moved up by 0.43 eV, which makes the least direct gap 4.18 eV, as in HSE06. The band gap in HSE06 is 4.05 eV, and without phonons nothing is absorbed between the two.", "The transition across r²SCAN+rVV10's least direct gap, at a point near k = (0, 0, 0.22), is forbidden or nearly so: its Kane energy 2|p|²/m is under 0.01 eV. The first transition at that point whose mean Kane energy is 1 eV or more lies 0.83 eV higher.", "Direct absorption that is under 1 per μm, but can still matter in a thick piece, begins at the least direct gap of 4.18 eV.", "Some polarisation reaches 1 per μm at 4.59 eV, and at 5.00 eV all of them do, a spread of 0.41 eV. By axis, it is first reached at 4.59 eV across c and 5.00 eV along c.", "Up to 11 eV, the mean ε₂, smoothed, has a peak of 9.1 at 6.8 eV.", "Spin–orbit coupling, which is left out, narrows the least direct gap by 0.21 eV, and may move the onsets by as much.", "The remaining notes are on the crystal's structure and ground state.", "Learned potentials relaxed some other structures of this formula and put them higher, and DFT didn't calculate them, so one may still be lower."]}, "run_times": {"this_property": ["HSE06 single point with band energies (10 atoms, 3×3×3 k-mesh, bands at 5 k-points): 27 s on 16 vCPUs (Intel Xeon).", "r²SCAN+rVV10 single point with independent-particle optics, 2 runs (10 atoms, 4×4×4 k-mesh): 34 s (1 k-point for the optics, 31 empty bands) and 7.5 min (67 empty bands) on 4 vCPUs (AMD EPYC).", "Together these used 39 vCPU-minutes."]}}